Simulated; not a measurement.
{"formula": "Rb2Sr2TeO6", "space_group": "C2/m", "property": "refractive index and optical absorption", "method": {"name": "r²SCAN by independent particles, moved to HSE06's gap, without excitons, local fields, phonons or spin–orbit coupling", "program": "dft", "known_error": "In our tests on 54 crystals with direct gaps over 1.2 eV, it missed the refractive index measured below the gap by 3% on average, while Abbe numbers were about a quarter too high, and absorption near the edge was often only half the measured."}, "notes": ["If p, d or f levels of Te form a band edge, spin–orbit coupling mixes them, which can brighten a weak or forbidden transition, though not one that parity forbids, and can shrink the spread between polarisations.", "The onsets share the error of HSE06's gap. In our tests on 150 semiconductors to which it gave 1 to 4 eV, HSE06 missed the measured gap by 0.3 eV on average, and was up to about 1 eV too narrow in ionic ones.", "The remaining notes are on the crystal's structure and ground state.", "The gap in r²SCAN is typically 20 to 30% too narrow, by our tests."], "structure": {"cell": {"a": 6.201, "b": 10.369, "c": 6.824, "beta": 106.58}, "sites": [["Rb", "4g", 0, 0.1692, 0], ["Sr", "4h", 0, 0.3373, 0.5], ["Te", "2c", 0, 0, 0.5], ["O", "4i", 0.2041, 0, 0.3275], ["O", "8j", 0.1854, 0.1363, 0.666]], "relaxed_in": "r²SCAN", "starting_structure": "a calculated one from the Alexandria database"}, "values": {"refractive_index_at_long_wavelengths": 1.7, "electronic_permittivity": 2.87, "refractive_index_at_589_nm": 1.72, "refractive_index_at_589_nm_by_polarisation": {"nearly perpendicular to the ab plane": 1.7, "at 7° from a": 1.73, "along b": 1.73}, "birefringence_at_long_wavelengths": 0.036, "birefringence_at_589_nm": 0.038, "abbe_number": 40, "onset_of_direct_absorption_at_1_per_μm_eV": 4.68, "onset_above_band_gap_eV": 0.71, "onset_of_direct_absorption_at_10_per_μm_eV": 5.25, "direct_absorption_at_589_nm_per_μm": 0, "efficiency_of_an_ideal_solar_cell_0.5_μm_thick_by_direct_absorption_percent": 0.0}, "ground_state": {"method": "r²SCAN", "program": "dft", "energy_above_hull_meV_per_atom": 43, "magnetic_order": "none"}, "notes_on_the_results": {"notes": ["Every transition is moved up by 1.04 eV, which makes the least direct gap 4.03 eV, as in HSE06. The band gap in HSE06 is 3.97 eV, and without phonons nothing is absorbed between the two.", "The transition across r²SCAN's least direct gap, at Γ, is forbidden or nearly so: its Kane energy 2|p|²/m is under 0.01 eV. The first transition at that point whose mean Kane energy is 1 eV or more lies 0.64 eV higher.", "Direct absorption that is under 1 per μm, but can still matter in a thick piece, begins at the least direct gap of 4.03 eV.", "Some polarisation reaches 1 per μm at 4.65 eV, and at 4.77 eV all of them do, a spread of 0.11 eV. The first polarisation lies at 3° from c and the last along b, 90° apart.", "Up to 11 eV, the mean ε₂, smoothed by 0.1 eV, has peaks of 1.2 at 6.1 eV and 5.9 at 9.6 eV."]}, "run_times": {"this_property": ["HSE06 single point with band energies (11 atoms, 48 k-points, bands at 3 k-points): 20 s on 16 vCPUs (Intel Xeon).", "r²SCAN single point with independent-particle optics (11 atoms, 84 k-points, 42-point k-mesh for the optics, 97 bands, k·p interpolation between the k-points): 72 s on 4 vCPUs (Intel Xeon).", "r²SCAN single point with independent-particle optics (11 atoms, 84 k-points, 1 k-point for the optics, 30 empty bands): 25 s on 4 vCPUs (Intel Xeon).", "Together these used 12 vCPU-minutes."]}}